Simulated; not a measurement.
{"formula": "Mg2Si2As3P", "space_group": "C2", "property": "point defect", "of": {"defect": "Al on Si's site"}, "method": {"name": "r²SCAN supercell at one k-point, searched from several starting structures in PBEsol, corrected for its size, and set against HSE06's band edges", "program": "VASP 6.6.1, with our DFT code for the band edges and the permittivity, and pydefect 0.10.1 for the correction", "known_error": "Twenty-four acceptors' levels were 0.26 eV from measured ones on average, and mostly too deep; formation energies were 0.5 eV off for Schottky and Frenkel pairs, nearly all in halides, and a like calculation of neutral oxygen vacancies was 0.8 eV off."}, "notes": ["Charges from +1 to −1 were calculated, in a supercell of 48 atoms whose images lie 10.7 Å apart. There, at one mean-value k-point, away from Γ, VASP relaxed ten defect structures with PBEsol, and then, with r²SCAN, the best at each charge that the defect held. A relaxation stops, often at its first step in the second functional, once it is predicted to gain under 4 meV more in the first or 8 meV in the second, and that gain is counted. One that runs out of steps may have up to 50 meV left. The size correction (after Kumagai and Oba) uses a static permittivity of 10.6 to 10.9 by axis.", "Only the nearest neighbours are listed, so longer bonds may be left out.", "The remaining notes are on the crystal's structure and ground state.", "The gap in r²SCAN is typically 20 to 30% too narrow, by our tests."], "values": {"host_band_gap_eV": 1.84, "stable_charges": [0, -1], "transition_levels": [{"charges": "0/-1", "above_valence_band_eV": 0.04, "below_conduction_band_eV": 1.79, "kind": "shallow acceptor"}], "formation_energy_with_fermi_level_at_valence_band_top_eV": {"+1": 1.7, "0": 1.36, "-1": 1.4}, "formation_energy_with_fermi_level_in_mid_gap_eV": 0.48, "growth_for_these_energies": {"favours_the_defect": "most", "chemical_potentials_from_elements_at_0_K_eV": {"Al": -1.22, "Si": -0.28}, "in_equilibrium_with": ["solid MgSiAs₂ from the Materials Project", "solid MgSiP₂ from the Materials Project", "solid AlP from the Materials Project", "solid Mg₃As₂ from the Materials Project", "solid MgAs₄ from the Materials Project"]}}, "structure": {"cell": {"a": 12.021, "b": 5.885, "c": 5.848, "beta": 118.53}, "sites": [["Mg", "4c", 0.1212, 0, 0.8647], ["Si", "4c", 0.123, 0.4879, 0.3784], ["As", "2a", 0, 0.7034, 0], ["As", "4c", 0.2501, 0.7409, 0.7149], ["P", "2b", 0, 0.2853, 0.5]], "relaxed_in": "r²SCAN", "starting_structure": "a calculated one from the Open Quantum Materials Database"}, "ground_state": {"method": "r²SCAN", "program": "our DFT code", "energy_above_hull_meV_per_atom": 2, "magnetic_order": "none"}, "notes_on_the_results": {"notes": ["Aligned by the mean electrostatic potential, HSE06's valence-band top lies 0.24 eV below r²SCAN's, and its conduction-band bottom 0.07 eV above r²SCAN's, whose gap is 1.52 eV with the supercell's settings. Unless it is said below, a deep level stays put while those edges move, so its depth changes by that edge's shift.", "The level (0/−1) is shallow: no deeper state of its hole was found by a search that began in PBEsol, and a hydrogen-like model with a calculated band mass of 0.35 free-electron masses binds it by roughly 0.042 eV. No positive state was found to be stable in the gap (though the crossing (+1/−1) lies only 0.15 eV inside the valence band).", "At a charge of −1, it has 1 P at 2.35 Å and 3 As at 2.43 Å, where Si had 1 P at 2.26 Å and 3 As at 2.36 Å.", "At a charge of +1 it or the atoms near it can rearrange, but the best such structure that was found misses being stable by 0.35 eV where it comes nearest: it has 3 As at 2.33 to 2.37 Å, where Si had 1 P at 2.26 Å and 3 As at 2.36 Å (of which 1 P is now 3.82 Å away), and lies 0.5 Å off the site, and one P atom has moved 1.1 Å away from the defect's site, and one As and one P have formed a bond of 2.42 Å.", "These energies put the crystal 2 meV per atom above its competing phases of other formulas, which is within the functional's error, so it is taken as level with them, which narrows the chemical potentials' range or fixes them.", "With the Fermi level less than 0.44 eV below the conduction-band bottom its energy is below zero, so it would form until it had pushed the Fermi level back."]}, "run_times": {"this_property": ["Our DFT code, r²SCAN single point (8 atoms, 60 k-points): 12 s on 4 vCPUs (Intel Xeon Platinum 8259CL).", "Our DFT code, HSE06 single point with band energies (8 atoms, 60 k-points, bands at 4 k-points): 65 s on 16 vCPUs (AMD EPYC).", "Our DFT code, r²SCAN single point with band energies (8 atoms, 5×5×5 k-mesh, bands at 4 k-points): 11 s on 4 vCPUs (AMD EPYC).", "Our DFT code, r²SCAN DFPT Γ-point phonons, permittivity and Born charges with their ground state (8 atoms, 75 k-points, further k-points of its own for the field's response): 75 s on 4 vCPUs (Intel Xeon 6975P-C).", "pydefect, finite-size charge corrections, 9 runs: 2 s each on 4 vCPUs (AMD EPYC), summing to 18 s.", "Its runs, timed or not, include those on the perfect crystal, and any on an element, but not those behind its hull of competing phases."]}}